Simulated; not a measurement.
{"formula": "HfPt4Al3", "space_group": "R-3m", "property": "Bader charges", "method": {"name": "r²SCAN, with Bader's analysis of the density", "program": "our DFT code", "known_error": "In our tests on over 100 crystals, our DFT code's and VASP's mean charges of an element differed by 0.01 e in the median, and by about 0.3 e at most, in perchlorates, where our DFT code's match a calculation with all the electrons."}, "notes": ["Sites are numbered by element in the order of the structure's list, and are given only where an element's atoms differ by 0.05 e or more.", "A Bader charge is not an oxidation state: in a salt it's usually smaller, and in an alloy it also counts how the atoms share the space.", "Our own script averages the atoms' charges, and gives any maximum of the density on a bond between two like atoms of a non-metal or metalloid to those atoms.", "Electrons between the atoms, as in an electride, count as an atom's unless the density has a maximum there.", "The values leave out spin–orbit coupling."], "values": {"mean_charges_e": {"Hf": 1.93, "Pt": -2.1, "Al": 2.16}, "charges_of_unlike_sites_e": {"Pt1": -1.75, "Pt2": -2.44, "Al1": 2.25, "Al2": 2.11}, "mean_basin_volumes_Å3": {"Hf": 13.2, "Pt": 24.1, "Al": 5.1}}, "structure": {"cell": {"a": 4.259, "c": 23.865}, "sites": [["Hf", "3a", 0, 0, 0], ["Pt", "6c", 0, 0, 0.1315], ["Pt", "6c", 0, 0, 0.3955], ["Al", "3b", 0, 0, 0.5], ["Al", "6c", 0, 0, 0.2479]], "relaxed_in": "r²SCAN", "starting_structure": "a calculated one from the Alexandria database"}, "ground_state": {"method": "r²SCAN", "program": "our DFT code", "energy_above_hull_meV_per_atom": 107, "magnetic_order": "none"}, "run_times": {"this_property": ["Our DFT code, r²SCAN single point with Bader charges (8 atoms, 864 k-points): 13 s on 4 vCPUs (AMD EPYC)."]}}